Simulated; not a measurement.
{"formula": "CdIn2O4", "space_group": "Fd-3m", "property": "Seebeck coefficient against doping and temperature", "of": {"carriers": "holes"}, "method": {"name": "Boltzmann equation at a constant relaxation time, on HSE06's bands with spin–orbit coupling, as our own script fitted them to its levels and r²SCAN's", "program": "The DFT code and BoltzTraP2 26.3.1", "known_error": "In our only tests with gaps over 1 eV in r²SCAN, on three oxides and TiCoSb, whose gaps reach 2.2 eV, it fell short of all 14 measured coefficients, typically by a third."}, "notes": ["BoltzTraP2 interpolated the bands from 80 k-points that symmetry leaves distinct, and misses further points near the edges by about 3 meV.", "Each mass is that of one parabolic band with as many holes and the same conductivity or Seebeck coefficient.", "While one sign of carrier conducts, the coefficient depends on how the relaxation time changes with energy, and not on its length. The second set of values has scattering in proportion to the density of states, which in doped crystals missed measurements by more, nearly always falling short, and sometimes had the wrong sign.", "Doping only moves the Fermi level in the static crystal's bands, which is crude at 10²¹ per cm³. Phonon drag and polarons are left out, and whether the crystal can be so doped or so heated isn't calculated.", "The remaining notes are on the crystal's structure and ground state.", "The gap of an oxide of Zn, Cd, In or tetravalent Sn in r²SCAN is often half the real one."], "caution": "Some of these results are doubtful; see the notes after them.", "values": {"net_doping_per_cm3": [1e+18, 1e+19, 1e+20, 1e+21], "seebeck_coefficient_microvolt_per_K": {"300 K": [845, 647, 448, 247], "600 K": [894, 696, 497, 299], "900 K": [934, 736, 537, 339]}, "seebeck_coefficient_with_scattering_by_density_of_states_microvolt_per_K": {"300 K": [859, 661, 462, 262], "600 K": [905, 706, 508, 309], "900 K": [942, 744, 546, 348]}, "conductivity_over_relaxation_time_1e18_per_ohm_m_s": {"300 K": [0.0057, 0.057, 0.56, 5.6], "600 K": [0.0048, 0.048, 0.48, 4.7], "900 K": [0.0045, 0.045, 0.45, 4.4]}, "fermi_level_below_the_valence_band_top_eV": {"300 K": [-0.21, -0.15, -0.09, -0.03], "600 K": [-0.45, -0.33, -0.21, -0.09], "900 K": [-0.7, -0.53, -0.35, -0.16]}, "conductivity_mass_in_electron_masses": {"300 K": [5.0, 5.0, 5.0, 5.1], "600 K": [5.9, 5.9, 5.9, 6.0], "900 K": [6.3, 6.3, 6.3, 6.4]}, "seebeck_mass_in_electron_masses": {"300 K": [15, 15, 15, 14], "600 K": [11, 11, 11, 11], "900 K": [10, 10, 10, 10]}, "highest_power_factor_over_relaxation_time_1e10_W_per_m_K2_s": {"300 K": 34, "600 K": 42, "900 K": 51}, "doping_at_that_power_factor_per_cm3": {"300 K": 1e+21, "600 K": 1e+21, "900 K": 1e+21}, "seebeck_coefficient_at_that_power_factor_microvolt_per_K": {"300 K": 247, "600 K": 299, "900 K": 339}, "gap_of_these_bands_eV": 2.53}, "structure": {"origin_choice": 2, "cell": {"a": 9.201}, "sites": [["Cd", "8a", 0.125, 0.125, 0.125], ["In", "16d", 0.5, 0.5, 0.5], ["O", "32e", 0.2631, 0.2631, 0.2631]], "relaxed_in": "r²SCAN", "starting_structure": "a measured one from the Crystallography Open Database"}, "ground_state": {"method": "r²SCAN", "program": "dft", "energy_above_hull_meV_per_atom": 0, "magnetic_order": "none"}, "notes_on_the_results": {"notes": ["The bands are r²SCAN's, corrected by a fit to HSE06's own levels at 34 k-points. Near the edges the fit misses a point that is left out of it by about 2 meV, on average.", "The bands have a gap of 2.53 eV, against a gap of 1.56 eV in r²SCAN with spin–orbit coupling.", "Within 0.3 eV of their top, the valence bands have maxima at L (one valley), at L (4 valleys), at Γ (one valley, shared by 3 bands, 0.11 eV lower) and at Γ (one valley, shared by 3 bands, 0.15 eV lower). Valleys with a barrier of under 15 meV between them count as one.", "The highest power factor is sought among the dopings of 10¹⁷ to 10²¹ per cm³ that give the coefficient the carriers' own sign, and leave the Fermi level within 0.5 eV of the gap. At 300, 600 and 900 K it is still rising at one of those limits."]}, "run_times": {"this_property": ["r²SCAN+SOC single point with band energies, 4 runs (14 atoms, 4×4×4 k-mesh): from 5 s (bands at 10 k-points) to 24 s (bands at 87 k-points) on 16 vCPUs, summing to 47 s.", "r²SCAN+SOC single point with band energies (14 atoms, 4×4×4 k-mesh, bands at 4 k-points): 24 s on 4 vCPUs (Intel Xeon Platinum 8259CL).", "Gaussian-process model of a hybrid's correction to the bands, 3 runs: 1 to 2 s each on 4 vCPUs (AMD EPYC), summing to 5 s.", "HSE06+SOC single point with band energies, 3 runs (14 atoms, 3×3×3 k-mesh, light settings): from 63 s to 2.6 min (both of those: bands at 9 k-points) on 16 vCPUs, summing to 5.0 min.", "BoltzTraP2, band interpolation and Boltzmann transport (14 atoms, 12 bands, 80 irreducible k-points): 7 s on 4 vCPUs (AMD EPYC).", "BoltzTraP2, band interpolation and search for valleys (14 atoms, 12 bands, 80 irreducible k-points): 4 s on 4 vCPUs (Intel Xeon).", "Together these used 95 vCPU-minutes."]}}